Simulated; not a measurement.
{"formula": "C4H10ClN", "space_group": "Pnma", "property": "Bader charges", "method": {"name": "r²SCAN+rVV10, with Bader's analysis of the density", "program": "our DFT code", "known_error": "In our tests on over 100 crystals, our DFT code's and VASP's mean charges of an element differed by 0.01 e in the median, and by about 0.3 e at most, in perchlorates, where our DFT code's match a calculation with all the electrons."}, "notes": ["Sites are numbered by element in the order of the structure's list, and are given only where an element's atoms differ by 0.05 e or more.", "A Bader charge is not an oxidation state: in a salt it's usually smaller, and in an alloy it also counts how the atoms share the space.", "Our own script averages the atoms' charges, and gives any maximum of the density on a bond between two like atoms of a non-metal or metalloid to those atoms.", "The remaining notes are on the crystal's structure and ground state.", "In a crystal of molecules, the gap in r²SCAN+rVV10 was typically 35 to 45% narrower than by G₀W₀ in our tests."], "caution": "The crystal's structure or ground state is in some doubt; see the notes after the results.", "structure": {"cell": {"a": 7.085, "b": 9.151, "c": 8.716}, "sites": [["C", "8d", 0.2357, 0.1654, 0.1087], ["C", "8d", 0.2617, 0.1205, 0.9412], ["H", "4c", 0.3378, 0.25, 0.7501], ["H", "4c", 0.4974, 0.25, 0.8979], ["H", "8d", 0.1041, 0.1211, 0.1533], ["H", "8d", 0.1259, 0.105, 0.8843], ["H", "8d", 0.1521, 0.5236, 0.424], ["H", "8d", 0.1493, 0.624, 0.6795], ["N", "4c", 0.3538, 0.25, 0.8695], ["Cl", "4c", 0.268, 0.25, 0.524]], "relaxed_in": "r²SCAN+rVV10", "starting_structure": "a measured one from the Crystallography Open Database"}, "values": {"mean_charges_e": {"C": 0.15, "H": 0.13, "N": -1.14, "Cl": -0.75}, "charges_of_unlike_sites_e": {"C1": 0.02, "C2": 0.28, "H1": 0.48, "H2": 0.48, "H3": 0.03, "H4": 0.04, "H5": 0.07, "H6": 0.02}, "mean_basin_volumes_Å3": {"C": 8.5, "H": 6.1, "N": 11.4, "Cl": 35.0}}, "ground_state": {"method": "r²SCAN+rVV10", "program": "our DFT code", "energy_above_hull_meV_per_atom": 99, "magnetic_order": "none"}, "notes_on_the_results": {"notes": ["The remaining notes are on the crystal's structure and ground state.", "The crystal's relaxation moved far from the starting structure.", "Its volume ends 9% smaller than in the measured structure from which it began. The calculation leaves out thermal and zero-point expansion."]}, "run_times": {"this_property": ["Our DFT code, r²SCAN+rVV10 single point with Bader charges (64 atoms, 72 k-points): 26 s on 16 vCPUs (AMD EPYC)."]}}